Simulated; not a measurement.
{"property": "adsorption energy", "adsorbate": "SiMe3(OMe)", "adsorbate_name": "methoxytrimethylsilane", "adsorbate_formula": "C4H12OSi", "surface": "bare Ir(111)", "series": ["Adsorption of trimethylsilyl compounds, Me3SiX, on bare Ir(111), changing the group X", "Adsorption of SiMe3(OMe) on the close-packed faces of bare metals, changing the metal"], "definition": "The energy of the slab with one adsorbate, less those of the relaxed clean slab and the free adsorbate, so that a negative one means binding. It has no zero-point, thermal or spin–orbit term.", "method": "Plane-wave PAW DFT, with a dipole correction and Gaussian smearing of 0.2 eV, extrapolated to none. r²SCAN+rVV10 relaxed the slabs at a cutoff of 570 eV with a shifted 2×2 mesh, and their energies are single points with a shifted 3×3 mesh. rev-vdW-DF2 and vdW-DF2 each relaxed the lowest structure and its references again, with no search of its own (so a looser form may be lower in it) and with the slab scaled to its own lattice, at 510 eV (570 for vdW-DF2). The free adsorbate is in a box, at Γ with 0.01 eV of smearing, relaxed from a conformer that the learned potential OrbMol chose. The DFT code's cutoffs are the middle of a smooth edge, and its single points have its search for lower electronic states. The slab's runs have no spin.", "slab": "The slab was cut from the bulk crystal, with 4 atomic layers. The lowest 2 are held at the bulk's places. Its cell has 64 Ir, and one adsorbate on one side, which is 0.98 per nm².", "search": "The learned potential PET-MAD with D3 and another learned potential proposed poses from 240 starts and 48 further moves. DFT took a few steps in 10 trials, and went on to relax 3. The search was for the whole molecule, and didn't look for its reactions, whose products may lie much lower. Starts were put in contact, so a barrier may lie between the gas and a structure here.", "known_errors": "Against 16 measured energies of NH₃ and small organic molecules on Cu, Ag, Au and Pt, r²SCAN+rVV10 failed our check. It missed them by 0.22 eV on average (31% of their mean), always binding too strongly, and changes between like cases by 0.22 eV (42%). The other methods' errors in the energies were 11% in rev-vdW-DF2, 34% in vdW-DF2 and 55% in RPBE (4 cases). None of those adsorbates had Si. Against the RPA on its own structures, on Cu, Ru, Mo and TiN, r²SCAN+rVV10 bound molecules more strongly by 0.42 eV on average (44%, in 38 cases), and atoms and radicals by 0.45 eV (12%, in 17). rev-vdW-DF2 did so by 21% and 13%. In 70 random cases, two searches that were at least as thorough as this one differed by over 0.05 eV in five (by up to 1.2 eV, or about 50%), and in a sixth only one of them found a minimum with the molecule whole. So a lower structure is missed in a few per cent or more. In 25 cases, 1.3 to 2 times the area moved the energy by 0.02 eV on average (1%), and 0.19 at most. On ten metallic faces two more held layers moved CO's and O's energies by 0.06 eV on average (2%), and by 0.13 at most. ", "adsorption_energy_eV": {"r²SCAN+rVV10": -0.89, "rev-vdW-DF2": -0.65, "vdW-DF2": -0.53}, "agreement": "The 3 functionals agree on the sign. They span 0.36 eV, or 40% of r²SCAN+rVV10's value.", "log10_of_the_desorption_rate_per_s": {"about": "Only an estimate, which takes the binding energy for the barrier. Its prefactor of 1e16 per second is assumed, and could be off by two or three powers of ten. Each 0.1 eV of error in the energy is about another, and r²SCAN+rVV10 mostly binds too strongly, so the true rate is probably higher, and may lie outside the range. A reaction may come first.", "150 °C": {"r²SCAN+rVV10": 5, "range_over_the_functionals": [5, 10]}, "300 °C": {"r²SCAN+rVV10": 8, "range_over_the_functionals": [8, 11]}}, "in_r²SCAN+rVV10": {"geometry": {"about": "A bond here is a distance within 0.4 Å of the sum of two covalent radii, or 0.3 Å with H.", "binding": "Its O is bonded to 1 Ir of the surface.", "bonds_to_the_surface": {"adsorbate O (which had bonds to 1 C and 1 Si) to surface Ir": {"ang": [2.38], "bond_index_ICOBI": [0.16]}}, "height_of_its_lowest_O_over_the_outermost_Ir_ang": 2.46, "its_most_changed_bonds_free_and_adsorbed_ang": {"Si–O": [[1.653, 1.703]], "C–O": [[1.413, 1.43]], "Si–C": [[1.868, 1.856], [1.858, 1.856], [1.868, 1.868]]}, "angles_free_and_adsorbed_deg": {"at its bonded O": [[122.8], [121.4]]}, "largest_move_in_the_slab_but_for_H_ang": {"Ir": 0.08}, "shortest_distance_to_its_periodic_images_ang": 5.5}, "parts_of_the_energy_eV": {"straining_the_slab": 0.05, "straining_the_adsorbate": 0.18, "between_its_periodic_images_without_the_slab": 0.0, "joining_the_two_in_those_shapes": -1.12}, "rVV10's_term_within_the_whole_eV": -0.62, "bader_charges_e": {"net_on_the_adsorbate's_atoms": 0.05, "at_its_closest_bonds_before_and_after": {"adsorbate O (which had bonds to 1 C and 1 Si)": [-1.42, -1.36], "surface Ir": [-0.07, 0.09]}}, "dipole_of_the_free_adsorbate_debye": 0.98, "work_function_clean_and_covered_eV": [5.63, 4.31], "d_band_centre_of_the_clean_site_from_the_fermi_level_eV": {"Ir": -2.32}, "structure": {"about": "In Å, from the slab's nearest atom, with z along the outward normal.", "cell_ang": [[10.844, 0.0, 0.0], [-5.422, 9.391, 0.0], [0.0, 0.0, 28.0]], "adsorbate": ["Si 0.00 1.15 3.49", "C 1.55 2.14 3.26", "H 1.67 2.83 4.10", "H 1.53 2.76 2.35", "H 2.44 1.51 3.21", "C -1.54 2.17 3.26", "H -2.44 1.55 3.21", "H -1.64 2.86 4.10", "H -1.51 2.78 2.35", "C -0.01 0.46 5.22", "H 0.00 1.32 5.90", "H 0.87 -0.14 5.45", "H -0.90 -0.12 5.45", "C -0.02 -1.51 2.83", "O -0.01 -0.15 2.38", "H -0.04 -1.56 3.91", "H 0.88 -2.02 2.45", "H -0.90 -2.01 2.42"], "nearest_atoms_of_the_slab": ["Ir 0.00 0.00 0.00", "Ir -1.36 2.36 -0.08", "Ir 1.36 2.36 -0.08", "Ir -1.37 -2.36 -0.09", "Ir 1.37 -2.36 -0.09", "Ir -2.71 4.70 -0.08", "Ir 2.71 4.70 -0.08", "Ir 0.00 4.70 -0.08", "Ir 4.07 2.35 -0.08", "Ir -4.07 2.35 -0.08", "Ir 2.73 -0.01 -0.08", "Ir -2.73 -0.01 -0.08", "Ir 0.00 -4.70 -0.08"]}}, "as_the_other_functionals_relaxed_it": {"rev-vdW-DF2": {"lattice_longer_by_percent": 0.6, "binding": "Its O is near enough to the surface's Ir for a long or partial bond.", "distance_from_its_O_to_Ir_ang": 2.48}, "vdW-DF2": {"lattice_longer_by_percent": 4.0, "binding": "No atom of it is within bonding distance of the surface, and it has no ordinary hydrogen bond.", "distance_from_its_H_to_Ir_ang": 2.7}}, "orbital_levels_from_the_vacuum_eV": {"about": "An empty level within 1.2 eV of the vacuum is left out.", "r²SCAN+rVV10": {"free_adsorbate": {"highest_filled": -6.44}}}, "runs_below": "They are those on the slab with its adsorbate, and any that ran out of memory. The references' had like inputs, and are left out with their warnings. The first steps were stopped after six on purpose, which the DFT code can call a failure.", "run_times": ["relaxations with a learned potential, and not DFT (82 atoms): 28 s on one shared H100.", "search for poses with the learned potential PET-MAD-S 1.6.0 and D3 (82 atoms): 907 s on 16 vCPUs (AMD EPYC).", "r²SCAN+rVV10 first steps from several poses in the DFT code, 3 runs (82 atoms): 893 to 1,836 s each on 8 vCPUs (Intel Xeon).", "r²SCAN+rVV10 relaxation, 3 runs (82 atoms): 155 to 432 s each on 8 vCPUs (AMD EPYC, Intel Xeon).", "r²SCAN+rVV10 single point, 2 runs (82 atoms): 1,575 to 1,589 s each on 8 vCPUs (Intel Xeon).", "rev-vdW-DF2 relaxation (82 atoms): 265 s on 8 vCPUs (Intel Xeon).", "rev-vdW-DF2 single point (82 atoms): 122 s on 8 vCPUs (Intel Xeon).", "vdW-DF2 relaxation (82 atoms): 885 s on 8 vCPUs (Intel Xeon).", "vdW-DF2 single point (82 atoms): 115 s on 8 vCPUs (AMD EPYC)."]}